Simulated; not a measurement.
{"material": "AlN with Mg on 16.7% of the cation sites and Hf on 16.7% of the cation sites, as a (0001) film at +1% biaxial strain", "series": ["AlN with 8 Mg on cation sites and 8 X on cation sites, in a cell of 48 formula units, as a film at +1% strain: the element X changes", "AlN with n Mg on cation sites and n Hf on cation sites, in a cell of 48 formula units, as a film at +1% strain: the number n changes", "AlN with 8 Mg on cation sites and 8 Hf on cation sites, in a cell of 48 formula units, as a film: the strain changes", "AlN with 8 X on cation sites and 8 Hf on cation sites, in a cell of 48 formula units, as a film at +1% strain: the element X changes"], "method": "Plane-wave PAW DFT in our DFT code, with static nuclei, in a neutral periodic cell of 48 formula units, Al32Mg8Hf8N48. Structures were searched with the learned potential PET-MAD, which also proposed the steps, and relaxed on r²SCAN+rVV10's forces at the k-point (¼, ¼, ¼). Values in r²SCAN, PBEsol and LDA are each relaxed again in that functional, on its own lattice, and HSE06's are single points on the r²SCAN+rVV10 structures. Energies, gaps and charges are taken on four k-points that include Γ, after a search for lower electronic states, which also tries spin in the main method, and in the others if the gap is narrow. A gap is between the last filled and the first empty level there, a defect's included. The smooth cutoff is centred at 570 eV, or 510 eV in HSE06. The film is a bulk cell with no surfaces, whose plane is held at this strain from the same composition's stress-free wurtzite phase (positive is tensile). Its height is free. The cations are in one fixed quasi-random arrangement. Coordinations are Hoppe's effective ones, with their weighted bond lengths. The dopants' and vacancies' sites aren't searched again in the reversed state, so it can differ in energy. Uniform reversal is a climbing elastic band on which the columns of atoms along c are held in step. The atoms are otherwise free. A barrier is its top over the starting state. That top wasn't tested for a second unstable direction, so a lower way may lie beside it. The polarisation is half the charge that a reversal moves along c, by Berry phases. Those phases, and the images' and the reversed state's energies, are at (¼, ¼, ¼). The steepest slope is the field along c at which the band's own path would run downhill throughout. Nothing is relaxed in a field, so it only estimates the intrinsic coercive field. Real films switch by nuclei and moving walls, at lower fields. The free path holds no atoms, and its barrier depends on the cell's size. It was searched with PET-MAD, on which its way between the saddles rests. The other methods have only the saddle that is highest in the main one.", "known_errors": ["The checks against measurements give mean differences, for r²SCAN+rVV10 unless another method is named. Our marks were set beforehand. A value's is in brackets, and changes between compositions or stresses have to be within 50% of their size, with 80% going the right way.", "The polarisation, against the remanent one of AlScN, AlBN, AlYN, AlGdN, GaScN and ZnMgO films: 7% off on 15 values (mark 10%); the changes are 37% off; 6 of 6 go the right way. This met our marks.", "The steepest slope of a uniform reversal's energy against its polarisation, in stress-free cells, against alloy films' coercive fields: 4.0 times as large on 9 values (mark 50%). This missed our marks. In clamped AlScN it's 6 times. Films switch by nuclei and moving walls.", "That slope's relative changes, against those of coercive fields: the changes are 39% off; 12 of 14 go the right way. This met our marks.", "Barriers have no measured values. Other dopants weren't checked, nor the effects of vacancies.", "VASP's r²SCAN+rVV10 differs by 1% on 6 barriers (of 228 meV per formula unit on average).", "In undoped crystals, on 24 barriers (of 409 meV per formula unit on average), the differences from the RPA are 3% for r²SCAN+rVV10, 4% for r²SCAN, 8% for PBEsol, 4% for LDA and 2% for HSE06.", "The free path is searched twice, the second time harder, and the lower sound one is kept. ", "Our DFT code warns that the Berry phases' mesh is coarse, but 2×2×4 k-points changed 7 polarisations by 0.2% at most.", "Another quasi-random arrangement of the dopants changed 12 uniform barriers by 4% on average, and 19 meV per formula unit at most."], "starting_state": {"r²SCAN+rVV10": {"a_A": 3.268, "c_A": 4.976, "c_over_a": 1.523, "mean_u": 0.3949, "least_and_most_buckling_of_a_column_A": [0.32, 0.63], "volume_per_cation_site_A3": 23.02, "by_element": {"Al": {"coordination": 3.9, "bond_A": 1.909, "bader_charge_e": 2.49}, "Mg": {"coordination": 3.9, "bond_A": 2.07, "bader_charge_e": 1.7}, "Hf": {"coordination": 4.0, "bond_A": 2.05, "bader_charge_e": 2.33}, "N": {"coordination": 3.8, "bond_A": 1.948, "bader_charge_e": -2.33}}, "mean_stress_in_the_plane_GPa": 3.1}, "gap_eV": {"r²SCAN+rVV10": 2.58, "HSE06": 3.39}}, "uniform_reversal": {"by the layered hexagonal structure": {"motion": "Each buckled layer flattens, and buckles the other way.", "barrier_meV_per_formula_unit": {"r²SCAN+rVV10": 191.8, "r²SCAN": 201.2, "PBEsol": 161.9, "LDA": 158.1, "HSE06": 195.8}, "polarisation_uC_per_cm2": {"r²SCAN+rVV10": 109.9, "r²SCAN": 110.5, "PBEsol": 108.4, "LDA": 109.2}, "steepest_slope_as_a_field_there_and_back_MV_per_cm": {"r²SCAN+rVV10": [19.8, 19.3], "r²SCAN": [20.5, 19.8], "PBEsol": [17.1, 16.6], "LDA": [17.1, 16.7]}, "reversed_state's_energy_meV_per_formula_unit": {"r²SCAN+rVV10": -6.1, "r²SCAN": -5.8, "PBEsol": -6.3, "LDA": -6.8}, "r²SCAN+rVV10": {"anions'_mean_travel_against_the_cations_A": 1.043, "effective_charge_of_an_anion_over_that_travel_e": -3.03, "images": {"charge_switched_uC_per_cm2": [0.0, 8.1, 18.8, 33.1, 53.6, 79.7, 107.5, 139.1, 166.8, 188.2, 202.3, 212.1, 219.9], "energy_meV_per_formula_unit": [0.0, 10.0, 37.3, 77.8, 129.1, 174.4, 191.6, 170.0, 119.5, 66.0, 27.3, 3.1, -6.1], "largest_force_left_eV_per_A": 0.04}}, "top": {"r²SCAN+rVV10": {"a_A": 3.268, "c_A": 4.462, "c_over_a": 1.365, "mean_u": 0.4978, "least_and_most_buckling_of_a_column_A": [-0.01, 0.03], "volume_per_cation_site_A3": 20.64, "by_element": {"Al": {"coordination": 3.7, "bond_A": 1.875, "bader_charge_e": 2.52}, "Mg": {"coordination": 4.2, "bond_A": 2.022, "bader_charge_e": 1.7}, "Hf": {"coordination": 4.4, "bond_A": 2.041, "bader_charge_e": 2.32}, "N": {"coordination": 3.8, "bond_A": 1.918, "bader_charge_e": -2.35}}, "mean_stress_in_the_plane_GPa": -20.0}, "gap_eV": {"r²SCAN+rVV10": 1.23, "HSE06": 1.94}}}}, "lowest_free_path_found": {"search": "PET-MAD relaxed 10 paths, towards 1 reversed state. The one that was kept, by its r²SCAN+rVV10 top, began as the route by the layered hexagonal structure, taken by single columns. It has 17 high summits in PET-MAD, of which r²SCAN+rVV10 refined 2.", "barrier_meV_per_formula_unit": {"r²SCAN+rVV10": 58.7, "r²SCAN": 57.0, "PBEsol": 56.8, "LDA": 58.0, "HSE06": 56.0}, "r²SCAN+rVV10": {"barrier_eV_per_cell": 2.82, "barrier_over_the_lowest_uniform_one": 0.31, "columns_at_the_top": {"under a fifth of the way": 8, "on their way": 1, "over four fifths of the way": 15}}, "top": {"r²SCAN+rVV10": {"a_A": 3.268, "c_A": 4.982, "c_over_a": 1.525, "mean_u": 0.5283, "least_and_most_buckling_of_a_column_A": [-0.64, 0.59], "volume_per_cation_site_A3": 23.04, "by_element": {"Al": {"coordination": 3.9, "bond_A": 1.897, "bader_charge_e": 2.5}, "Mg": {"coordination": 4.0, "bond_A": 2.072, "bader_charge_e": 1.7}, "Hf": {"coordination": 4.1, "bond_A": 2.058, "bader_charge_e": 2.35}, "N": {"coordination": 3.8, "bond_A": 1.939, "bader_charge_e": -2.34}}, "mean_stress_in_the_plane_GPa": 0.9}, "gap_eV": {"r²SCAN+rVV10": 2.5, "HSE06": 3.24}}}, "changes": {"from": "AlN with Mg on 16.7% of the cation sites and Hf on 16.7% of the cation sites, as a (0001) film at 0% biaxial strain", "the barrier to uniform reversal by the layered hexagonal structure, in meV per formula unit": {"r²SCAN+rVV10": -62.9, "r²SCAN": -62.2, "PBEsol": -60.8, "LDA": -63.0, "HSE06": -61.8, "methods_agree_on_the_sign": "yes"}, "the barrier on the lowest free path found, in meV per formula unit": {"r²SCAN+rVV10": -5.7, "r²SCAN": -5.0, "PBEsol": -6.2, "LDA": -6.8, "HSE06": -5.0, "methods_agree_on_the_sign": "yes"}, "the polarisation that reverses by the layered hexagonal structure, in μC/cm²": {"r²SCAN+rVV10": -6.5, "r²SCAN": -6.2, "PBEsol": -6.8, "LDA": -7.2, "methods_agree_on_the_sign": "yes"}}, "r²SCAN+rVV10_structure_at_the_top_by_the_layered_hexagonal_structure": {"cell_A": [[9.805, 0.0, 0.0], [0.0, 11.321, 0.0], [0.0, 0.0, 8.924]], "fractional_positions": {"Al": "0.9960 0.0127 0.9744; 0.1638 0.2462 0.9780; 0.9994 0.1634 0.2299; 0.9895 0.0049 0.4737; 0.1612 0.2460 0.4713; 0.9990 0.1682 0.7189; 0.1614 0.4104 0.7204; 0.9965 0.6745 0.2256; 0.1664 0.9333 0.2262; 0.9940 0.4996 0.4768; 0.9914 0.6684 0.7215; 0.1640 0.9320 0.7217; 0.3313 0.1662 0.2342; 0.5011 0.4047 0.2282; 0.5052 0.2432 0.4866; 0.3368 0.4959 0.9647; 0.5064 0.7485 0.9473; 0.4997 0.9242 0.2201; 0.5119 0.7552 0.5009; 0.5017 0.9194 0.7292; 0.8324 0.2426 0.9613; 0.6652 0.1569 0.2291; 0.6699 0.9940 0.4756; 0.8295 0.2422 0.4880; 0.6695 0.1573 0.7216; 0.8337 0.4112 0.7185; 0.6639 0.4993 0.9509; 0.8354 0.9244 0.2068; 0.6702 0.5007 0.4985; 0.8295 0.7584 0.4839; 0.6759 0.6687 0.7280; 0.8353 0.9221 0.7412", "Mg": "0.1660 0.4100 0.2275; 0.3369 0.0019 0.9708; 0.3415 0.0048 0.4775; 0.3269 0.1643 0.7153; 0.5051 0.4135 0.7229; 0.3365 0.6678 0.7245; 0.6649 0.9941 0.9739; 0.8290 0.7584 0.9645", "Hf": "0.0004 0.4962 0.9710; 0.1669 0.7631 0.9641; 0.1619 0.7593 0.4812; 0.5005 0.2473 0.9624; 0.3401 0.6667 0.2186; 0.3353 0.4898 0.4854; 0.8281 0.4066 0.2329; 0.6720 0.6686 0.2200", "N": "0.9983 0.0037 0.2246; 0.1606 0.2393 0.2270; 0.9941 0.1677 0.4755; 0.1491 0.4129 0.4767; 0.9977 0.0061 0.7212; 0.1529 0.2533 0.7201; 0.9973 0.1744 0.9712; 0.1773 0.4117 0.9688; 0.9959 0.5121 0.2220; 0.1589 0.7602 0.2223; 0.9871 0.6621 0.4753; 0.1537 0.9298 0.4695; 0.9957 0.5009 0.7245; 0.1536 0.7588 0.7211; 0.9977 0.6692 0.9700; 0.1541 0.9326 0.9757; 0.3350 0.0015 0.2269; 0.5047 0.2441 0.2245; 0.3335 0.1844 0.4643; 0.5179 0.4086 0.4721; 0.3338 0.9888 0.7199; 0.5116 0.2411 0.7232; 0.3227 0.1722 0.9829; 0.5018 0.4262 0.9752; 0.3439 0.4911 0.2257; 0.5051 0.7619 0.2239; 0.3460 0.6717 0.4702; 0.5118 0.9105 0.4739; 0.3230 0.4937 0.7182; 0.5147 0.7501 0.7223; 0.3429 0.6610 0.9754; 0.4985 0.9029 0.9725; 0.6678 0.9965 0.2306; 0.8309 0.2335 0.2274; 0.6684 0.1611 0.4737; 0.8326 0.4127 0.4771; 0.6698 0.9965 0.7163; 0.8312 0.2486 0.7192; 0.6777 0.1640 0.9741; 0.8203 0.4071 0.9719; 0.6553 0.4920 0.2249; 0.8438 0.7614 0.2301; 0.6705 0.6637 0.4742; 0.8355 0.9175 0.4737; 0.6810 0.5052 0.7221; 0.8342 0.7545 0.7163; 0.6631 0.6592 0.9720; 0.8451 0.9254 0.9716"}}, "run_times": ["one route's r²SCAN+rVV10 relaxations and elastic bands in our DFT code, with starts and steps from PET-MAD (96 atoms): 609 s on 8 vCPUs (AMD EPYC 9755).", "a search for paths with PET-MAD, and its r²SCAN+rVV10 saddles in our DFT code, 2 runs (96 atoms): 2,967 to 5,865 s each on 16 vCPUs (AMD EPYC 9755, Intel Xeon 6975P-C).", "r²SCAN+rVV10 single points in our DFT code, with a search for lower electronic states and Bader charges (96 atoms): 601 s on 8 vCPUs (AMD EPYC 9755).", "the phases, bands and saddle relaxed again in r²SCAN, in our DFT code, with steps from PET-MAD (96 atoms): 460 s on 8 vCPUs (AMD EPYC 9755).", "r²SCAN single points in our DFT code, with a search for lower electronic states (96 atoms): 221 s on 8 vCPUs (AMD EPYC 9755).", "the phases, bands and saddle relaxed again in PBEsol, in our DFT code, with steps from PET-MAD (96 atoms): 443 s on 8 vCPUs (AMD EPYC 9755).", "PBEsol single points in our DFT code, with a search for lower electronic states (96 atoms): 75 s on 8 vCPUs (AMD EPYC 9755).", "the phases, bands and saddle relaxed again in LDA, in our DFT code, with steps from PET-MAD (96 atoms): 377 s on 8 vCPUs (AMD EPYC 9755).", "LDA single points in our DFT code, with a search for lower electronic states (96 atoms): 52 s on 8 vCPUs (AMD EPYC 9755).", "HSE06 single points in our DFT code, with a search for lower electronic states (96 atoms): 61 s on one H100.", "r²SCAN+rVV10 single points in our DFT code, with a search for lower electronic states and Berry phases (96 atoms): 986 s on 8 vCPUs (AMD EPYC 9755).", "r²SCAN single points in our DFT code, with a search for lower electronic states and Berry phases (96 atoms): 644 s on 8 vCPUs (AMD EPYC 9755).", "PBEsol single points in our DFT code, with a search for lower electronic states and Berry phases (96 atoms): 109 s on 8 vCPUs (AMD EPYC 9755).", "LDA single points in our DFT code, with a search for lower electronic states and Berry phases (96 atoms): 132 s on 8 vCPUs (AMD EPYC 9755)."]}